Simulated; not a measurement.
{"formula": "Ca3Cu2Zn2As4", "space_group": "P-3m1", "property": "Seebeck coefficient against doping and temperature", "of": {"carriers": "electrons"}, "method": {"name": "Boltzmann equation at a constant relaxation time, on HSE06's bands with spin–orbit coupling, as our own script fitted them to its levels and r²SCAN's", "program": "The DFT code and BoltzTraP2 26.3.1", "known_error": "In our tests on 16 doped crystals with gaps under 1 eV in r²SCAN, it missed 66 measured coefficients by 20 μV/K in the median, and nine in ten by under 70. Our checks add no k-points between the lines that a note describes, so a value can occasionally be off by several times what they show, above all where many bands cross near an edge, as in a supercell."}, "notes": ["The undoped values hang on the gap, and the coefficient above all on the assumption that electrons and holes have the same relaxation time. At 300 K they hold only for a perfect crystal, since a real one's defects can outnumber so few carriers.", "Each mass is that of one parabolic band with as many electrons and the same conductivity or Seebeck coefficient. Those are of the electrons alone, and count the undoped crystal's own among them.", "The values without an axis are for grains of all orientations side by side.", "While one sign of carrier conducts, the coefficient depends on how the relaxation time changes with energy, and not on its length. The second set of values has scattering in proportion to the density of states, which in doped crystals missed measurements by more, nearly always falling short, and sometimes had the wrong sign.", "Doping only moves the Fermi level in the static crystal's bands, which is crude at 10²¹ per cm³. Phonon drag and polarons are left out, and whether the crystal can be so doped or so heated isn't calculated."], "caution": "Some of these results are doubtful; see the notes after them.", "values": {"net_doping_per_cm3": [1e+18, 1e+19, 1e+20, 1e+21], "seebeck_coefficient_microvolt_per_K": {"300 K": [-515, -325, -167, -56], "600 K": [-611, -446, -258, -105], "900 K": [-40, -449, -316, -146]}, "seebeck_coefficient_with_scattering_by_density_of_states_microvolt_per_K": {"300 K": [-388, -194, -54, -25], "600 K": [-366, -325, -151, -48], "900 K": [320, -120, -213, -77]}, "seebeck_coefficient_by_axis_microvolt_per_K": {"a": {"300 K": [-510, -320, -164, -54], "600 K": [-605, -442, -254, -104], "900 K": [-18, -442, -314, -146]}, "c": {"300 K": [-622, -422, -221, -71], "600 K": [-682, -499, -301, -111], "900 K": [-406, -519, -340, -146]}}, "conductivity_over_relaxation_time_1e18_per_ohm_m_s": {"300 K": [0.078, 0.75, 6.1, 47], "600 K": [0.058, 0.56, 5.4, 45], "900 K": [0.24, 0.53, 4.8, 42]}, "conductivity_over_relaxation_time_by_axis_1e18_per_ohm_m_s": {"a": {"300 K": [0.11, 1.1, 8.6, 62], "600 K": [0.081, 0.78, 7.4, 59], "900 K": [0.33, 0.72, 6.5, 56]}, "c": {"300 K": [0.0095, 0.098, 1.1, 16], "600 K": [0.013, 0.13, 1.3, 15], "900 K": [0.04, 0.14, 1.4, 13]}}, "undoped_seebeck_coefficient_microvolt_per_K": {"300 K": 208, "600 K": 127, "900 K": 91}, "undoped_seebeck_coefficient_with_scattering_by_density_of_states_microvolt_per_K": {"300 K": 801, "600 K": 461, "900 K": 337}, "undoped_seebeck_coefficient_by_axis_microvolt_per_K": {"a": {"300 K": 208, "600 K": 145, "900 K": 110}, "c": {"300 K": 219, "600 K": -218, "900 K": -302}}, "undoped_conductivity_over_relaxation_time_1e18_per_ohm_m_s": {"300 K": 1.5e-05, "600 K": 0.018, "900 K": 0.25}, "undoped_conductivity_over_relaxation_time_by_axis_1e18_per_ohm_m_s": {"a": {"300 K": 2.2e-05, "600 K": 0.025, "900 K": 0.36}, "c": {"300 K": 1.9e-06, "600 K": 0.0026, "900 K": 0.036}}, "undoped_carriers_of_each_sign_per_cm3": {"300 K": 73000000000000.0, "600 K": 1.1e+17, "900 K": 1.7e+18}, "fermi_level_above_the_conduction_band_bottom_eV": {"300 K": [-0.08, -0.02, 0.05, 0.21], "600 K": [-0.25, -0.13, 0.0, 0.19], "900 K": [-0.37, -0.25, -0.07, 0.16]}, "conductivity_mass_in_electron_masses": {"300 K": [0.36, 0.38, 0.46, 0.6], "600 K": [0.5, 0.5, 0.53, 0.63], "900 K": [0.58, 0.58, 0.59, 0.68]}, "seebeck_mass_in_electron_masses": {"300 K": [1.2, 1.2, 1.5, 1.9], "600 K": [1.6, 1.6, 1.7, 1.9], "900 K": [1.8, 1.8, 1.8, 2.0]}, "highest_power_factor_over_relaxation_time_1e10_W_per_m_K2_s": {"300 K": 18, "600 K": 50, "900 K": 88}, "doping_at_that_power_factor_per_cm3": {"300 K": 2e+20, "600 K": 7e+20, "900 K": 1e+21}, "seebeck_coefficient_at_that_power_factor_microvolt_per_K": {"300 K": -135, "600 K": -128, "900 K": -146}, "gap_of_these_bands_eV": 0.61}, "structure": {"cell": {"a": 4.155, "c": 14.911}, "sites": [["Ca", "1a", 0, 0, 0], ["Ca", "2c", 0, 0, 0.2661], ["Cu", "2d", "1/3", "2/3", 0.1347], ["Zn", "2d", "1/3", "2/3", 0.5616], ["As", "2d", "1/3", "2/3", 0.3876], ["As", "2d", "1/3", "2/3", 0.8669]], "relaxed_in": "r²SCAN", "starting_structure": "a calculated one from the Open Quantum Materials Database"}, "ground_state": {"method": "r²SCAN", "program": "dft", "energy_above_hull_meV_per_atom": 0, "magnetic_order": "none"}, "notes_on_the_results": {"notes": ["The bands are r²SCAN's, corrected by a fit to HSE06's own levels at 37 k-points. Near the edges the fit misses a point that is left out of it by about 4 meV, on average.", "The bands have a gap of 0.61 eV, against a gap of 0.17 eV in r²SCAN with spin–orbit coupling.", "The sums count the calculated bands' states within 1.2 eV of the band edges, with BoltzTraP2's limit on the Fermi function's argument (fd._FD_XMAX) set to 60. For the second set, our script finds the mean squared velocity at each energy in bins of 0.005 meV, on up to eight randomly shifted k-meshes.", "BoltzTraP2 interpolated the bands from 1,565 k-points that symmetry leaves distinct, and misses further points near the edges by about 1 meV. The crystal's lattice planes lie up to 14.9 Å apart, so each k-point near a band edge was put on a line of 16 across the zone, at right angles to those planes. As a check, the sums were repeated with lines of half as many, and with a Fourier series that is smoother from one line to the next, each time with other random shifts. That changes the given tables of Seebeck coefficients and conductivities by 1% or less, with a coefficient's size taken as at least 86 μV/K and at most 500.", "The undoped crystal's own electrons and holes change the coefficient by 10 μV/K or more up to 10¹⁸ per cm³ at 600 K and up to 10¹⁹ at 900 K, and the second set's often at heavier doping and lower temperature too. Those values hang on the gap, and on giving electrons and holes the same relaxation time.", "The highest power factor is sought among the dopings of 10¹⁷ to 10²¹ per cm³ that give the coefficient the carriers' own sign, and leave the Fermi level within 0.5 eV of the gap. At 900 K it is still rising at one of those limits.", "The remaining notes are on the crystal's structure and ground state.", "In r²SCAN, a gap as narrow as this crystal's is often half the real one, or less."]}, "run_times": {"this_property": ["r²SCAN+SOC single point with band energies, 8 runs (11 atoms, 98 k-points): from 10 s (bands at 7 k-points) to 29 s (bands at 98 k-points) on 16 vCPUs (AMD EPYC), summing to 2.4 min.", "Gaussian-process model of a hybrid's correction to the bands, 3 runs: 1 s each on 4 vCPUs (AMD EPYC), summing to 3 s.", "HSE06+SOC single point with band energies, 4 runs (11 atoms, 36 k-points, light settings): from 83 s (bands at 6 k-points) to 5.1 min (bands at 9 k-points) on 32 vCPUs, summing to 9.5 min.", "r²SCAN+SOC single point with band energies, 13 runs (11 atoms, 98 k-points): from 38 s to 3.2 min (both of those: bands at 99 k-points) on 16 vCPUs (Intel Xeon), summing to 18 min.", "BoltzTraP2, band interpolation and Boltzmann transport, 3 runs (11 atoms): from 38 s (9 bands, 793 irreducible k-points) to 69 s (10 bands, 1,565 irreducible k-points) on 4 vCPUs (AMD EPYC), summing to 2.6 min.", "Together these used 11 vCPU-hours."]}}